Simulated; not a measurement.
{"formula": "MgO", "crystal": "MgO", "space_group": "Fm-3m", "property": "how much a point defect lowers the lattice thermal conductivity", "of": {"defect": "Cd on Mg's site", "site": "4a (0, 0, 0)", "charge": 0, "unpaired_electrons": 0, "guest's_distance_from_that_site_in_r²SCAN_Å": 0.0, "masses_amu": {"Cd": 112.4, "Mg": 24.3}, "1e20_per_cm3_as_percent_of_the_atoms": 0.092}, "series": ["Defects on Mg's site in MgO, at a charge of 0, as scatterers of heat", "Cd on Mg's site in MgO, at each charge, as a scatterer of heat", "Cd on Mg's site in different crystals, at a charge of 0, as a scatterer of heat"], "method": {"programs": "VASP 6.6.1 for the forces, phono3py 4.13 for three-phonon scattering and the Boltzmann equation, FourPhonon 1.3 for four-phonon scattering, and our own scripts for the sum over the three lowest branches, isotope scattering (by Tamura's formula), relaxations, force constants and T-matrix", "steps": ["The defect's spin and starting structure were taken from a separate search of ours in VASP, among several structures.", "It was relaxed in r²SCAN in supercells of 64 and 216 sites, and from r²SCAN's structure in HSE06 and in PBEsol in 64, each at that method's own lattice constants. Since one k-point can distort a defect in the small supercell, r²SCAN relaxed it there with 4 symmetric ones, and the force that one alone then leaves was taken out of the other two methods' relaxations. Its distances and stretching constants are given for the large supercell in r²SCAN, and for the small one in the other two.", "In each of those, force constants were calculated for the guest and its first neighbours, and for any far-moved or spin-bearing atoms and their neighbours, by moves of ±0.02 Å, with symmetry used for equivalent atoms. In r²SCAN's small supercell that was done for the nearest 19 atoms, out to about the second neighbours, and every method takes the outer ones' part from there. HSE06 and PBEsol take the change from the small supercell to the large one from r²SCAN. Further out, to about 8 Å, the change in the force constants comes from the defect's strain and the pure crystal's third-order constants.", "Each phonon's rate of scattering is the T-matrix's, which holds to all orders for one defect in an endless crystal (after Mingo and others, 2010). It's averaged over the defect's orientations, multiplied by the concentration, and added to the phonon's other rates. A rate that is given for a frequency is a weighted mean over the phonons within about 12% of it, each scaled to it as the fourth power (or within about 20% and as the square, for the pure crystal's). So near a sharp resonance it can be far from the rate at that very frequency. Mass and bonds interfere, so their separate parts don't add up to the whole. A resonance here is a frequency at which one scattering channel's phase shift rises through an odd multiple of π/2, where that channel scatters as strongly as it can. It may be sharp or very broad, and is counted only if the shift goes on by at least 0.1π before it falls back. The shifts are found with the crystal's spectrum smoothed over about 0.2% of its highest frequency, so a resonance that needs a sharper feature of that spectrum, such as a flat band's edge, isn't counted. In 200 tests on coarser grids of frequencies and wavevectors, 96% gave the same result within 3%. In the others the lowest resonance moved by up to 60%, or was found on only one grid.", "The pure crystal was relaxed in each method, at 0 K and with no thermal expansion. HSE06's was relaxed in r²SCAN with the hybrid's change in the forces and stress added, as found in a supercell of 64 atoms.", "Its harmonic force constants come from moving each atom by ±0.02 Å, in r²SCAN in a supercell of 216 atoms. HSE06's and PBEsol's are those, plus the method's own difference from r²SCAN in 64 atoms. Each supercell has one k-point, away from Γ, and a cutoff of 420 eV. The dipoles' long-range part has VASP's Born charges in PBEsol, and the electronic permittivity in r²SCAN from our DFT code. It's multiplied by 1.01 in HSE06 and 0.92 in PBEsol, as fitted to their distant force constants.", "Its third- and fourth-order constants were fitted to the forces in small, randomly shaken supercells, in r²SCAN and in PBEsol. HSE06 has no fit of its own. It takes r²SCAN's, with the third order multiplied by 0.98, the ratio of the two methods' cubic forces in one shaken supercell.", "The conductivity is the lattice's alone, with three-phonon, four-phonon and natural isotope scattering, and is a mean over directions unless one is named. Relaxation times were summed over a mesh of 29,791 wavevectors, except in the three lowest branches, which our own script summed over 6,000 distinct ones that crowd towards Γ. There the three- and four-phonon rates are interpolated, with the three-phonon ones near Γ calculated on meshes two and four times as fine. For longer waves than were calculated, both are taken to fall as the square of the frequency. What the full solution of the Boltzmann equation adds to the relaxation times' result was taken from a mesh of 9,261 wavevectors, and the tunnelling between branches was added."], "known_error": "This method missed our pass mark against measurements at 300 K. For 11 impurities that give few free carriers, r²SCAN's added thermal resistivity is typically off by a factor of 1.6, either way, where the mark was 1.5. The worst three are off by 2.5 to 3, and the conductivity itself typically by 22%. Of 21 pairs of their samples that differ clearly, 15 are in the right order. A twelfth impurity gave no result. No oxide is in that check. The change in the force constants is cut off beyond the nearest atoms, in every method alike. Against r²SCAN's own forces for a frozen sound wave, on ten dopants, that put the bonds' part of the scattering off by about 10% in the middle of the acoustic band, and by a typical factor of 1.5 (2.7 at worst) at the lowest frequencies tested, either way. Against published calculations of 12 defects, r²SCAN's added resistivity is within 40% for nine. For three shallow dopants it's about two to four times smaller than theirs, which we haven't explained."}, "results": {"r²SCAN": {"mean_conductivity_at_300_K_W_per_m_K": {"pure": 50.4, "1e17 per cm³": 50.3, "1e18 per cm³": 50.1, "1e19 per cm³": 48.0, "1e20 per cm³": 37.9, "1e21 per cm³": 17.3}, "defects_per_cm3_that_lower_it_by": {"a tenth": 2.6e+19, "half": 4.2e+20}, "with_1e20_defects_per_cm3": {"fall_at_300_K_percent": 25, "added_thermal_resistivity_at_300_K_m_K_per_kW": 6.5, "conductivity_at_300_K_with_part_of_the_scattering_W_per_m_K": {"the change of mass alone": 40.8, "the change of the bonds alone": 44.7}, "other_conductivities_W_per_m_K": {"at 200 K": {"pure": 81.8, "with_defects": 52.7}, "at 400 K": {"pure": 36.0, "with_defects": 29.2}, "at 600 K": {"pure": 22.3, "with_defects": 19.4}, "with boundaries that limit free paths to 20 nm, at 300 K": {"pure": 19.7, "with_defects": 17.1}, "with boundaries that limit free paths to 100 nm, at 300 K": {"pure": 32.9, "with_defects": 25.9}, "with boundaries that limit free paths to 1000 nm, at 300 K": {"pure": 44.2, "with_defects": 33.0}}, "below_which_half_of_the_heat_is_carried_by_relaxation_times_at_300_K": {"frequency_THz": {"pure": 6.9}, "free_path_nm": {"pure": 33}}, "mean_scattering_rates_of_phonons_at_300_K_per_ns": {"2 THz": {"by_the_defects": 1.7, "by_their_mass_alone": 1.8, "by_their_bonds_alone": 0.11, "in_the_pure_crystal": 55}, "3 THz": {"by_the_defects": 17, "by_their_mass_alone": 22, "by_their_bonds_alone": 0.57, "in_the_pure_crystal": 140}, "4 THz": {"by_the_defects": 240, "by_their_mass_alone": 300, "by_their_bonds_alone": 1.9, "in_the_pure_crystal": 300}, "6 THz": {"by_the_defects": 83, "by_their_mass_alone": 76, "by_their_bonds_alone": 11, "in_the_pure_crystal": 330}, "8 THz": {"by_the_defects": 47, "by_their_mass_alone": 30, "by_their_bonds_alone": 48, "in_the_pure_crystal": 370}, "12 THz": {"by_the_defects": 130, "by_their_mass_alone": 21, "by_their_bonds_alone": 120, "in_the_pure_crystal": 540}}}, "lowest_resonance": {"frequency_THz": 4.4}, "the_guest's_neighbours": [{"to": "6 O", "distance_Å": 2.23, "stretching_constant_eV_per_Å2": 5.7}], "Mg's_neighbours_in_the_pure_crystal": [{"to": "6 O", "distance_Å": 2.1, "stretching_constant_eV_per_Å2": 1.4}], "principal_stiffnesses_against_moving_that_atom_alone_eV_per_Å2": {"Cd": [16.3, 16.3, 16.3], "Mg in the pure crystal": [12.3, 12.3, 12.3]}}, "HSE06": {"mean_conductivity_at_300_K_W_per_m_K": {"pure": 51.2, "1e17 per cm³": 51.2, "1e18 per cm³": 50.9, "1e19 per cm³": 48.8, "1e20 per cm³": 38.5, "1e21 per cm³": 17.6}, "defects_per_cm3_that_lower_it_by": {"a tenth": 2.6e+19, "half": 4.2e+20}, "with_1e20_defects_per_cm3": {"fall_at_300_K_percent": 25, "added_thermal_resistivity_at_300_K_m_K_per_kW": 6.4, "conductivity_at_300_K_with_part_of_the_scattering_W_per_m_K": {"the change of mass alone": 41.4, "the change of the bonds alone": 46.0}, "other_conductivities_W_per_m_K": {"at 200 K": {"pure": 83.3, "with_defects": 53.5}, "at 400 K": {"pure": 36.7, "with_defects": 29.7}, "at 600 K": {"pure": 22.6, "with_defects": 19.7}, "with boundaries that limit free paths to 20 nm, at 300 K": {"pure": 19.8, "with_defects": 17.2}, "with boundaries that limit free paths to 100 nm, at 300 K": {"pure": 33.2, "with_defects": 26.2}, "with boundaries that limit free paths to 1000 nm, at 300 K": {"pure": 44.8, "with_defects": 33.4}}, "below_which_half_of_the_heat_is_carried_by_relaxation_times_at_300_K": {"frequency_THz": {"pure": 6.8}, "free_path_nm": {"pure": 34}}, "mean_scattering_rates_of_phonons_at_300_K_per_ns": {"2 THz": {"by_the_defects": 1.8, "by_their_mass_alone": 1.9, "by_their_bonds_alone": 0.083, "in_the_pure_crystal": 53}, "3 THz": {"by_the_defects": 18, "by_their_mass_alone": 23, "by_their_bonds_alone": 0.46, "in_the_pure_crystal": 130}, "4 THz": {"by_the_defects": 260, "by_their_mass_alone": 300, "by_their_bonds_alone": 1.6, "in_the_pure_crystal": 290}, "6 THz": {"by_the_defects": 82, "by_their_mass_alone": 75, "by_their_bonds_alone": 9.9, "in_the_pure_crystal": 330}, "8 THz": {"by_the_defects": 46, "by_their_mass_alone": 29, "by_their_bonds_alone": 45, "in_the_pure_crystal": 370}, "12 THz": {"by_the_defects": 130, "by_their_mass_alone": 21, "by_their_bonds_alone": 120, "in_the_pure_crystal": 540}}}, "lowest_resonance": {"frequency_THz": 4.4}, "the_guest's_neighbours": [{"to": "6 O", "distance_Å": 2.22, "stretching_constant_eV_per_Å2": 5.6}], "Mg's_neighbours_in_the_pure_crystal": [{"to": "6 O", "distance_Å": 2.1, "stretching_constant_eV_per_Å2": 1.3}], "principal_stiffnesses_against_moving_that_atom_alone_eV_per_Å2": {"Cd": [15.9, 15.9, 15.9], "Mg in the pure crystal": [12.3, 12.3, 12.3]}}, "PBEsol": {"mean_conductivity_at_300_K_W_per_m_K": {"pure": 50.5, "1e17 per cm³": 50.5, "1e18 per cm³": 50.3, "1e19 per cm³": 48.2, "1e20 per cm³": 38.1, "1e21 per cm³": 17.3}, "defects_per_cm3_that_lower_it_by": {"a tenth": 2.7e+19, "half": 4.2e+20}, "with_1e20_defects_per_cm3": {"fall_at_300_K_percent": 25, "added_thermal_resistivity_at_300_K_m_K_per_kW": 6.4, "conductivity_at_300_K_with_part_of_the_scattering_W_per_m_K": {"the change of mass alone": 40.9, "the change of the bonds alone": 45.0}, "other_conductivities_W_per_m_K": {"at 200 K": {"pure": 81.1, "with_defects": 52.4}, "at 400 K": {"pure": 36.2, "with_defects": 29.4}, "at 600 K": {"pure": 22.3, "with_defects": 19.4}, "with boundaries that limit free paths to 20 nm, at 300 K": {"pure": 20.0, "with_defects": 17.4}, "with boundaries that limit free paths to 100 nm, at 300 K": {"pure": 33.5, "with_defects": 26.5}, "with boundaries that limit free paths to 1000 nm, at 300 K": {"pure": 44.8, "with_defects": 33.6}}, "below_which_half_of_the_heat_is_carried_by_relaxation_times_at_300_K": {"frequency_THz": {"pure": 6.9}, "free_path_nm": {"pure": 30}}, "mean_scattering_rates_of_phonons_at_300_K_per_ns": {"2 THz": {"by_the_defects": 2.0, "by_their_mass_alone": 2.1, "by_their_bonds_alone": 0.099, "in_the_pure_crystal": 55}, "3 THz": {"by_the_defects": 23, "by_their_mass_alone": 26, "by_their_bonds_alone": 0.54, "in_the_pure_crystal": 150}, "4 THz": {"by_the_defects": 320, "by_their_mass_alone": 330, "by_their_bonds_alone": 1.8, "in_the_pure_crystal": 290}, "6 THz": {"by_the_defects": 70, "by_their_mass_alone": 69, "by_their_bonds_alone": 11, "in_the_pure_crystal": 310}, "8 THz": {"by_the_defects": 43, "by_their_mass_alone": 27, "by_their_bonds_alone": 48, "in_the_pure_crystal": 350}, "12 THz": {"by_the_defects": 130, "by_their_mass_alone": 20, "by_their_bonds_alone": 120, "in_the_pure_crystal": 550}}}, "lowest_resonance": {"frequency_THz": 4.2}, "the_guest's_neighbours": [{"to": "6 O", "distance_Å": 2.22, "stretching_constant_eV_per_Å2": 5.3}], "Mg's_neighbours_in_the_pure_crystal": [{"to": "6 O", "distance_Å": 2.1, "stretching_constant_eV_per_Å2": 1.3}], "principal_stiffnesses_against_moving_that_atom_alone_eV_per_Å2": {"Cd": [14.8, 14.8, 14.8], "Mg in the pure crystal": [11.8, 11.8, 11.8]}}}, "agreement": "At 300 K, 1e20 of these defects per cm³ lower the mean conductivity by 25% in r²SCAN, 25% in HSE06 and 25% in PBEsol. So the methods agree closely on the added resistivity, whose largest value is 1.02 times the smallest. Beside that of the Mg that it replaces, the guest's mean stiffness is 32% higher in r²SCAN, 30% higher in HSE06 and 26% higher in PBEsol. In every method the change of mass alone scatters more than that of the bonds. The lowest resonance is at 4.4 THz in r²SCAN, 4.4 THz in HSE06 and 4.2 THz in PBEsol.", "structure": {"host": {"cell_in_Å": {"r²SCAN": {"a": 4.193}, "HSE06": {"a": 4.197}, "PBEsol": {"a": 4.208}}, "sites_in_r²SCAN": [["Mg", "4a", 0.0, 0.0, 0.0], ["O", "4b", 0.5, 0.5, 0.5]], "starting_structure": "a measured one from the Crystallography Open Database"}, "the_guest's_place_in_r²SCAN_as_fractions_of_the_cell": [0.0, 0.0, 0.0], "nearby_atoms_in_r²SCAN_in_Å_from_the_guest_with_x_along_a_and_y_in_the_plane_of_a_and_b": [["Cd", 0.0, 0.0, 0.0], ["O", 0.0, 0.0, 2.23], ["O", 0.0, 2.23, 0.0], ["O", -2.23, 0.0, 0.0], ["O", 2.23, 0.0, 0.0], ["O", 0.0, -2.23, 0.0], ["O", 0.0, 0.0, -2.23], ["Mg", 2.12, 2.12, 0.0], ["Mg", -2.12, -2.12, 0.0], ["Mg", -2.12, 0.0, -2.12], ["Mg", 0.0, 2.12, -2.12], ["Mg", 2.12, 0.0, 2.12], ["Mg", 0.0, -2.12, 2.12], ["Mg", 2.12, -2.12, 0.0], ["Mg", 0.0, -2.12, -2.12], ["Mg", 2.12, 0.0, -2.12], ["Mg", -2.12, 2.12, 0.0], ["Mg", -2.12, 0.0, 2.12], ["Mg", 0.0, 2.12, 2.12]]}, "notes": {"on all the methods": ["These values are for this defect alone, spread at random, with no clusters or precipitates. The higher concentrations may be far more than the crystal can dissolve.", "Spin–orbit coupling is left out.", "In r²SCAN, the added resistivity at 1e20 per cm³ changes by 0.76% without the finest mesh of wavevectors, by relaxation times, and by 0.42% if the second neighbours' own force constants come from the strain alone.", "The pure crystal's own force constants and scattering rates were calculated once beforehand, in 138 core-hours, which the runs below leave out."]}, "run_times": ["r²SCAN relaxation in VASP, 2 runs (64 to 216 atoms): 376 to 1,057 s each on 32 vCPUs (AMD EPYC, Intel Xeon).", "r²SCAN relaxation in VASP (64 atoms): 46 s on 16 vCPUs (Intel Xeon).", "r²SCAN force constants in VASP (64 atoms): 453 s on 16 vCPUs (AMD EPYC).", "the change in the force constants, and the supercell's stability, 4 runs: 2 s each on 4 vCPUs (AMD EPYC, Intel Xeon).", "r²SCAN force constants in VASP (216 atoms): 3,655 s on 32 vCPUs (AMD EPYC).", "the T-matrix, and the Boltzmann equation in phono3py, 3 runs: 305 to 340 s each on 16 vCPUs (Intel Xeon).", "the scattering's phase shifts, for any resonances, 3 runs: 88 to 95 s each on 16 vCPUs (AMD EPYC).", "HSE06 relaxation in VASP (64 atoms): 240 s on 16 vCPUs (AMD EPYC).", "HSE06 force constants in VASP (64 atoms): 1,008 s on 16 vCPUs (AMD EPYC).", "PBEsol relaxation in VASP (64 atoms): 47 s on 16 vCPUs (AMD EPYC).", "PBEsol force constants in VASP (64 atoms): 106 s on 16 vCPUs (Intel Xeon)."]}